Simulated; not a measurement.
{"formula": "BaCeNiSe4", "space_group": "P2_1/m", "property": "Bader charges", "method": {"name": "r²SCAN+rVV10, with Bader's analysis of the density", "program": "our DFT code", "known_error": "In our tests on over 100 crystals, our DFT code's and VASP's mean charges of an element differed by 0.01 e in the median, and by about 0.3 e at most, in perchlorates, where our DFT code's match a calculation with all the electrons."}, "notes": ["Sites are numbered by element in the order of the structure's list, and are given only where an element's atoms differ by 0.05 e or more.", "A Bader charge is not an oxidation state: in a salt it's usually smaller, and in an alloy it also counts how the atoms share the space.", "Our own script averages the atoms' charges, and gives any maximum of the density on a bond between two like atoms of a non-metal or metalloid to those atoms.", "Electrons between the atoms, as in an electride, count as an atom's unless the density has a maximum there.", "The remaining notes are on the crystal's structure and ground state.", "r²SCAN leaves the 4f electron of trivalent Ce at the Fermi level, which can make an insulator a metal. A partly filled 4f shell has several states in r²SCAN, and a calculation can end in one that is up to 0.1 eV per atom above the lowest.", "Without a U, r²SCAN+rVV10 can turn an insulating sulfide or selenide with moments into a metal, as r²SCAN did GaV₄S₈ in our tests, though most such metals had no gap in HSE06 either.", "r²SCAN+rVV10 can give a metal moments that are too large, or that the real one lacks, and can choose the wrong order."], "structure": {"cell": {"a": 7.064, "b": 6.096, "c": 8.916, "beta": 108.3}, "sites": [["Ba", "2e", 0.2396, 0.25, 0.4336], ["Ce", "2e", 0.2378, 0.25, 0.9408], ["Ni", "2e", 0.7407, 0.25, 0.8071], ["Se", "2e", 0.9093, 0.25, 0.0807], ["Se", "2e", 0.9273, 0.25, 0.6328], ["Se", "4f", 0.4869, 0.5062, 0.7742]], "relaxed_in": "r²SCAN+rVV10", "starting_structure": "a calculated one from the Alexandria database"}, "values": {"mean_charges_e": {"Ba": 1.45, "Ce": 1.83, "Ni": 0.46, "Se": -0.94}, "charges_of_unlike_sites_e": {"Se1": -1.01, "Se2": -1.1, "Se3": -0.82}, "mean_basin_volumes_Å3": {"Ba": 26.5, "Ce": 20.1, "Ni": 13.2, "Se": 30.6}}, "ground_state": {"method": "r²SCAN+rVV10", "program": "our DFT code", "energy_above_hull_meV_per_atom": 53, "magnetic_order": "antiferromagnetic"}, "run_times": {"this_property": ["Our DFT code, r²SCAN+rVV10 single point with Bader charges (14 atoms, 252 k-points, spin-polarised): 2.7 min on 16 vCPUs (Intel Xeon)."]}}